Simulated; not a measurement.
{"formula": "Ba2NbO3N", "space_group": "Immm", "property": "relaxed structure and formation energy", "method": {"name": "r²SCAN", "program": "dft", "known_error": "On oxides and halides in our tests, it missed measured formation enthalpies by 0.07 eV per atom and volumes by 1% on average. Its competing phases and elements may have used any of our builds. Put on one zero, their energies agreed within 0.13 meV per atom in nine of ten, but about one magnetic run in fifty ended in another state."}, "notes": ["A learned potential took the relaxation's first steps, and DFT finished it. No distortion of lower symmetry was looked for, except any that an order of spins or orbitals brings, so the crystal may be unstable against one.", "The hull is built from a list of measured and predicted phases of these elements, in the same method. Most of those were relaxed by a learned potential and then loosely by DFT, which in a few left the potential's cell as it was.", "In our tests the cohesive energies of 22 transition metals missed by 0.4 eV per atom on average, and a compound carries its elements' errors in proportion.", "A label such as O1 counts that element's sites, in the structure's order.", "The formation energy is relative to bcc Ba, bcc Nb, O₂ molecules and N₂ molecules."], "caution": "Some of these results are doubtful; see the notes after them.", "structure": {"cell": {"a": 4.102, "b": 4.116, "c": 13.481}, "sites": [["Ba", "4i", 0, 0, 0.3546], ["Nb", "2a", 0, 0, 0], ["O", "2b", 0, 0.5, 0.5], ["O", "4i", 0, 0, 0.1511], ["N", "2d", 0.5, 0, 0.5]], "relaxed_in": "r²SCAN", "before_relaxation": {"source": "a calculated one from the Alexandria database", "space_group": "Immm", "cell": {"a": 4.16, "b": 4.164, "c": 13.618}, "sites": [["Ba", "4i", 0, 0, 0.3551], ["Nb", "2a", 0, 0, 0], ["O", "2b", 0, 0.5, 0.5], ["O", "4i", 0, 0, 0.1522], ["N", "2d", 0.5, 0, 0.5]]}}, "values": {"formation_energy_eV_per_atom": -2.613, "energy_above_hull_meV_per_atom": 44, "cohesive_energy_eV_per_atom": 6.02, "band_gap_eV": 0.57, "gap_is_direct": true, "least_direct_gap_eV": 0.57, "density_g_per_cm3": 6.27, "volume_Å3_per_atom": 16.26, "magnetic_order": "none", "dimensions_of_bonding": 3, "is_polar": false, "nearest_neighbours_Å": {"Nb–O": 2.04, "Nb–N": 2.06, "Ba–O": 2.74}, "neighbours": {"Ba": "7 O (1 at 2.74, 2 at 2.84 and 4 at 2.91 Å) and 2 N at 2.84 Å", "Nb": "4 O (2 at 2.04 and 2 at 2.05 Å) and 2 N at 2.06 Å [NbO₄N₂ octahedron]", "O1": "2 Nb at 2.05 Å (180° apart) and 4 Ba at 2.84 Å", "O2": "1 Nb at 2.04 Å and 5 Ba (1 at 2.74 and 4 at 2.91 Å)", "N": "2 Nb at 2.06 Å (180° apart) and 4 Ba at 2.84 Å"}, "shortest_distances_of_other_pairs_Å": {"Ba–Nb": 3.5, "Ba–Ba": 3.92}, "lowest_mixture_of_other_formulas": [{"formula": "Ba6Nb2O11", "space_group": "P1", "share_of_atoms": 0.543, "formation_energy_eV_per_atom": -3.081, "structure_is_by_analogy": true}, {"formula": "BaNbO2N", "space_group": "Pmc2_1", "share_of_atoms": 0.286, "formation_energy_eV_per_atom": -2.546, "structure_is_from": "our own calculations"}, {"formula": "Ba2NbN3", "space_group": "C2/c", "share_of_atoms": 0.171, "formation_energy_eV_per_atom": -1.258, "structure_is_from": "the Materials Project"}], "energy_above_that_mixture_meV_per_atom": 3}, "notes_on_the_results": {"notes": ["With a gap as narrow as this crystal's, r²SCAN can put the wrong valley lowest, as it does in Ge.", "Through its 7 O and 2 N, Ba shares faces with 5 Ba and 4 Nb, edges with 4 Ba, and corners with 8 Ba and 1 Nb. Through its 4 O and 2 N, Nb shares faces with 8 Ba, and corners with 2 Ba and 4 Nb (Nb–O/N–Nb 180°).", "The crystal lies 44 meV per atom above another structure of this formula, one from OQMD in space group Cmcm. That structure has a formation energy of −2.657 eV per atom and 16.3 Å³ per atom, and is listed with 14 atoms in its primitive cell. On its own mesh of k-points, that structure's gap is 1.0 eV in r²SCAN (a full calculation, which looks between those k-points, may find it up to 1 eV narrower, or closed).", "No moments survive from a start with parallel spins.", "The band gap is direct, at Γ.", "At its size, the gap in r²SCAN is typically 20 to 40% too narrow, by our tests, and can be under half the real one."]}, "run_times": {"relaxation_and_ground_state": ["The learned potential PET-MAD, first guess at the structure, which DFT may not use (7 atoms): 12 s on 4 vCPUs (AMD EPYC).", "r²SCAN single point, 3 runs (7 atoms): from 12 s (120 k-points, spin-polarised) to 13 s (336 k-points) on 4 vCPUs (AMD EPYC), summing to 37 s.", "r²SCAN relaxation (7 atoms, 147 k-points, 5 steps): 12 s on 4 vCPUs (AMD EPYC).", "r²SCAN single point with band energies, 2 runs (7 atoms, 240 k-points): 9 s (bands at 5 k-points) and 14 s (bands at 184 k-points) on 4 vCPUs (AMD EPYC).", "Together these used 5.6 vCPU-minutes."]}}